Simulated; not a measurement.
{"title": "On LiF(100), Si(CH₃)₄ hands one CH₃ to one Li atom, and leaves with one of the surface's halogen atoms", "sort": "barrier of a ligand exchange", "process": "A model of a step in thermal atomic layer etching. Materials and reagents are varied systematically, so this pair needn't be a known or workable etch.", "equation": "F* + Si(CH₃)₄ → CH₃* + SiF(CH₃)₃", "notation": "A star marks what is bound to the surface. Each gas is the one written molecule, though some would condense or form dimers, as those of Al and Ga do strongly.", "surface": "LiF(100). The reacting atom is one of the top Li atoms, chosen for its low coordination. It starts with 5 F as neighbours, of which no F is terminal. Only paths that hand the ligand to that atom were searched.", "series": [{"series": "On fluorides and fluorinated surfaces, Si(CH₃)₄ hands one CH₃ to a metal atom, and leaves with one of the surface's halogen atoms", "what_changes": "the surface", "here": "LiF(100)"}, {"series": "On LiF(100), a reagent hands one CH₃ to one Li atom, and leaves with one of the surface's halogen atoms", "what_changes": "the reagent", "here": "Si(CH₃)₄"}, {"series": "On LiF(100), Si(CH₃)₃L hands one L to one Li atom, and leaves with one of the surface's halogen atoms", "what_changes": "the ligand L", "here": "CH₃"}, {"series": "On LiF(100), SiL₄ hands one L to one Li atom, and leaves with one of the surface's halogen atoms", "what_changes": "the ligand L", "here": "CH₃"}], "method": {"slab": "The slab was cut from the crystal, at r²SCAN+rVV10's lattice, as a stoichiometric and nonpolar one whose ending the learned potential PET-MAD chose. Both its sides were relaxed in r²SCAN+rVV10 before its lowest atoms were held. For this record DFT relaxed all but the 60 held atoms of the slab's 150 (Li₇₅F₇₅), in a periodic cell of 11.58 by 11.58 Å at 118° (1.18 nm²) that is 27.5 Å high.", "dft": "Plane-wave PAW DFT, with a cutoff of 570 eV (around which the plane waves fade out), the Γ point alone, Gaussian smearing of 0.02 eV and a dipole correction. Each gas is one molecule in a box, at the same cutoff. Structures were converged on r²SCAN+rVV10's own forces, to 0.03 eV/Å unless a doubt says otherwise, by our optimiser, in which a learned potential only chooses the next point. Each energy is then a single point with a search for lower electronic states, magnetic ones included. The values in HSE06-D3(BJ), rev-vdW-DF2, RPBE and ωB97M-V are such single points on r²SCAN+rVV10's structures, and not those methods' own minima or saddles. RPBE has no dispersion term, so can put a state that dispersion binds, as it does a large adsorbed molecule, far too high.", "search": "Paths were searched with the potential PET-MAD (PET-MAD-S 1.6, learned from r²SCAN without spin), with D3(BJ) added. From 64 choices of reacting atoms it relaxed 202 poses with the bonds half made, tried to climb from 32 of them to saddles, and drove the bonds from 20 other starts, and found 14 paths, repeats included. The choices were of these sorts: Si goes to a bridging F of the same Li atom; Si goes to a bridging F that isn't bonded to that Li atom. One of the lowest paths was then tried in DFT. Each saddle has a negative curvature in DFT, and was followed down on both sides. A lower path, or another reaction altogether, may exist. Any barrier between the gas and the path's start wasn't searched for in DFT. Where a path's products lie above its saddle, it was ranked mostly by their energy in the potential. The potential also searched for deeper bound states, from about 30 starts in which the ligand had already passed. By the potential, none was deep enough for its rise to the products to exceed the path's largest.", "zero_point_terms": "They are harmonic, from the vibrations of 18 atoms at and around the reacting bonds, with all the others held. None is given for a value whose free molecule isn't wholly among those atoms.", "warnings": "The optimiser's points go through the program's interface for dynamics, which can warn of a trajectory's energy whenever the search jumps to an unrelated structure. A real change of electronic state at a given structure shows against its single point, and is then listed as a doubt."}, "known_errors": ["This sort missed our check against the temperatures at which chlorosilanes begin to exchange Cl for F on fluoride powders, which tests only an order. Over 14 cases, the path's highest point over the free reagent in r²SCAN+rVV10 put 16 of 22 like pairs (73%) in the measured order, where the mark was 75% and chance gives 50%. No other reagent or sort of surface was tested. Si(CH₃)₄, which doesn't react, lay above SiCl₄ on 5 of the 5 fluorides that have both values, where the mark was 5 of 6. No single step's measured barrier was found.", "A search with twice the effort and another seed led DFT to a highest saddle or a product over 0.1 eV lower in 8 of 28 repeated cases (by up to 1.19 eV), and to another sort of outcome in 3. On bare oxides alone, it found a lower one in 4 of 7. A finer k-mesh changed 14 cases' energies by 0.003 eV on average (0.4% of their mean size), and by at most 0.01.", "Molecules and crystals passed our check of the changes between like cases, against measured or tabulated enthalpies, which include the vibrations that these energies lack. r²SCAN+rVV10's mean errors, with their shares of the enthalpies' mean size, were 0.17 eV (5%) for 19 sublimations of halides, 0.10 eV (9%) for 13 gaseous dimers and adducts, 0.31 eV (33%) for 9 gas reactions that each exchange two to four F for Cl (half of it from InF₃ alone) and 0.33 eV (35%) for 4 reactions that form gaseous acetylacetonates. In the first two groups its values mostly lie above the enthalpies. On r²SCAN+rVV10's structures the four shares were 4, 8, 50 and 52% in HSE06-D3(BJ); 11, 10, 39 and 46% in rev-vdW-DF2; 43, 42, 41 and 53% in RPBE; 4, 5, 35 and 24% in ωB97M-V.", "Energies are electronic ones, extrapolated to no smearing, with no zero-point, thermal or entropy terms and no spin–orbit coupling. They hold for this slab and coverage, and the slab's size wasn't varied for this case."], "doubts": ["Some of these results are doubtful; see the notes after them."], "reacting_bonds": {"site_and_mechanism": "Si goes to a bridging F of the same Li atom", "bonds_to_form": ["C164–Li52", "Si151–F123"], "bonds_to_break": ["Si151–C164"], "bonds_free_to_break_or_stay": ["F123–Li52"]}, "outcome": "One saddle was found on the path.", "values": [{"quantity": "barrier", "definition": "The energy of the saddle less that of the path's start.", "eV": {"r²SCAN+rVV10": 2.96, "HSE06-D3(BJ)": 2.94, "rev-vdW-DF2": 2.93, "RPBE": 3.22, "ωB97M-V": 2.93}, "agreement": "The slab's 4 methods with dispersion span 0.03 eV, or 1% of r²SCAN+rVV10's value.", "zero_point_term_to_add_eV": {"r²SCAN+rVV10": -0.09}}, {"quantity": "saddle's energy from the gas", "definition": "The energy of the saddle less that of the reactants apart. It's negative where the saddle lies below the gas's level.", "eV": {"r²SCAN+rVV10": 2.64, "HSE06-D3(BJ)": 2.42, "rev-vdW-DF2": 2.69, "RPBE": 3.42, "ωB97M-V": 2.62}, "agreement": "The slab's 4 methods with dispersion agree on the sign, and span 0.27 eV, or 10% of r²SCAN+rVV10's value. RPBE, without dispersion, has the same sign as r²SCAN+rVV10."}, {"quantity": "reverse barrier", "definition": "The energy of the saddle less that of the path's end.", "eV": {"r²SCAN+rVV10": 0.01, "HSE06-D3(BJ)": 0.03, "rev-vdW-DF2": 0.03, "RPBE": 0.11, "ωB97M-V": 0.01}, "agreement": "The slab's 4 methods with dispersion span 0.02 eV.", "zero_point_term_to_add_eV": {"r²SCAN+rVV10": 0.0}}, {"quantity": "largest rise", "definition": "Each method's own largest rise from one state to a later one, between the reactants and the products, among the states that it calculated. In r²SCAN+rVV10 it's from the path's start to the saddle.", "eV": {"r²SCAN+rVV10": 2.96, "HSE06-D3(BJ)": 2.94, "rev-vdW-DF2": 2.93, "RPBE": 3.42, "ωB97M-V": 2.93}, "agreement": "The slab's 4 methods with dispersion span 0.03 eV, or 1% of r²SCAN+rVV10's value.", "zero_point_term_to_add_eV": {"r²SCAN+rVV10": -0.09}}, {"quantity": "adsorption energy", "definition": "The energy of the path's start less that of the reactants apart. It's negative where the gas binds, before it reacts. Only places near the reacting sites were searched.", "eV": {"r²SCAN+rVV10": -0.32, "HSE06-D3(BJ)": -0.51, "rev-vdW-DF2": -0.25, "RPBE": 0.2, "ωB97M-V": -0.31}, "agreement": "The slab's 4 methods with dispersion agree on the sign, and span 0.26 eV, or 81% of r²SCAN+rVV10's value. RPBE, without dispersion, has the opposite sign to r²SCAN+rVV10."}, {"quantity": "reaction energy", "definition": "The energy of the products apart less that of the reactants apart. It's negative where the step releases energy. The surface after was relaxed from this path's end, and may not be in its lowest form.", "eV": {"r²SCAN+rVV10": 1.95, "HSE06-D3(BJ)": 1.9, "rev-vdW-DF2": 1.99, "RPBE": 2.03, "ωB97M-V": 1.93}, "agreement": "The slab's 4 methods with dispersion agree on the sign, and span 0.09 eV, or 5% of r²SCAN+rVV10's value. RPBE, without dispersion, has the same sign as r²SCAN+rVV10."}, {"quantity": "reaction energy before anything leaves", "definition": "The energy of the path's end less that of the reactants apart.", "eV": {"r²SCAN+rVV10": 2.63, "HSE06-D3(BJ)": 2.39, "rev-vdW-DF2": 2.65, "RPBE": 3.31, "ωB97M-V": 2.61}, "agreement": "The slab's 4 methods with dispersion agree on the sign, and span 0.26 eV, or 10% of r²SCAN+rVV10's value. RPBE, without dispersion, has the same sign as r²SCAN+rVV10."}, {"quantity": "desorption energy of what leaves", "definition": "The energy of the products apart less that of the path's end. It includes the surface's relaxation afterwards, and no barrier to it was searched for.", "eV": {"r²SCAN+rVV10": -0.68, "HSE06-D3(BJ)": -0.49, "rev-vdW-DF2": -0.66, "RPBE": -1.28, "ωB97M-V": -0.68}, "agreement": "The slab's 4 methods with dispersion agree on the sign, and span 0.19 eV, or 28% of r²SCAN+rVV10's value. RPBE, without dispersion, has the same sign as r²SCAN+rVV10."}], "notes": ["No rate is given, since the barrier or the vibrations that were calculated don't support one."], "states": {"about": "All of these are r²SCAN+rVV10's, unless a key names another method. An atom's number is its place in the cell, and a bonded neighbour is any atom within about 1.3 times the sum of the covalent radii, which at a saddle can be a mere contact. Energies count from the surface before the step, with any arriving gas far away. An imaginary wavenumber is from DFT's curvature along a direction that the optimiser's model gave, so its size is a lower limit. Stiff vibrations are the harmonic ones above 1300 cm⁻¹, of the atoms around the reacting bonds alone. A slab's gap and edges are those of the whole thin slab at its k-points, surface states and underside included, so they aren't the material's own. Where a molecule has no bound empty level, its LUMO is a state of its box. The dipole is the whole cell's, and is positive where its positive end is on top.", "in_order": [{"state": "the surface before the step", "is": "a minimum", "lengths_Å": {"F123–Li52": 1.99}, "bonded_neighbours_Å": {"Li52": "F110 1.95, F129 1.99, F124 1.99, F122 1.99, F123 1.99", "F123": "Li62 1.98, Li56 1.99, Li52 1.99, Li53 1.99, Li54 2.00"}, "bader_charges_e": {"Li52": 0.92, "F123": -0.91}, "gap_eV": {"r²SCAN+rVV10": 7.77, "HSE06-D3(BJ)": 8.75}, "band_edges_from_the_vacuum_eV": {"r²SCAN+rVV10": {"highest_filled": -8.18, "lowest_empty": -0.41}, "HSE06-D3(BJ)": {"highest_filled": -9.27, "lowest_empty": -0.53}}, "dipole_e_Å": -0.02}, {"state": "the arriving gas", "is": "a molecule of SiC₄H₁₂", "lengths_Å": {"Si151–C164": 1.87}, "stiff_vibrations_per_cm": [1454, 1455, 3019, 3096, 3097], "bonded_neighbours_Å": {"Si151": "C160 1.87, C164 1.87, C152 1.87, C156 1.87", "C164": "H165 1.09, H167 1.09, H166 1.09, Si151 1.87"}, "bader_charges_e": {"Si151": 2.94, "C164": -0.72}, "homo_lumo_gap_eV": {"r²SCAN+rVV10": 7.08, "HSE06-D3(BJ)": 7.36}}, {"state": "the path's start", "is": "a minimum", "energy_eV": -0.32, "lengths_Å": {"C164–Li52": 2.93, "Si151–F123": 3.99, "Si151–C164": 1.87, "F123–Li52": 1.99}, "stiff_vibrations_per_cm": [1455, 1474, 3007, 3087, 3092], "bonded_neighbours_Å": {"Li52": "F110 1.97, F123 1.99, F122 1.99, F129 2.00, F124 2.00", "F123": "Li54 1.98, Li52 1.99, Li62 1.99, Li56 1.99, Li53 1.99", "Si151": "C160 1.87, C156 1.87, C164 1.87, C152 1.88", "C164": "H167 1.09, H166 1.09, H165 1.09, Si151 1.87"}, "bader_charges_e": {"Li52": 0.91, "F123": -0.91, "Si151": 2.94, "C164": -0.74, "sum over the atoms from the gas": 0.0}, "gap_eV": {"r²SCAN+rVV10": 6.68, "HSE06-D3(BJ)": 7.11}, "dipole_e_Å": 0.01}, {"state": "the saddle", "is": "a saddle", "energy_eV": 2.64, "lengths_Å": {"C164–Li52": 2.08, "Si151–F123": 1.7, "Si151–C164": 3.22, "F123–Li52": 2.43}, "angles_deg": {"Si151–C164–Li52": 72, "F123–Li52–C164": 101, "C164–Si151–F123": 85, "Li52–F123–Si151": 102}, "imaginary_wavenumber_per_cm": 73, "stiff_vibrations_per_cm": [1429, 1451, 2858, 2905, 2995], "bonded_neighbours_Å": {"Li52": "F122 1.89, F124 2.10, F129 2.11, F123 2.43, C164 2.08", "F123": "Si151 1.70, Li56 2.18, Li62 2.30, Li53 2.31, Li52 2.43", "Si151": "F123 1.70, C160 1.85, C156 1.85, C152 1.87", "C164": "H167 1.10, H166 1.11, H165 1.11, Li52 2.08"}, "bader_charges_e": {"Li52": 0.9, "F123": -0.93, "Si151": 3.01, "C164": -0.5}, "gap_eV": {"r²SCAN+rVV10": 2.64, "HSE06-D3(BJ)": 3.1}, "dipole_e_Å": -0.38, "other_bonds_since_the_reactants": "Li52–F110 and Li54–F123 parted"}, {"state": "the path's end", "is": "a minimum", "energy_eV": 2.63, "lengths_Å": {"C164–Li52": 2.09, "Si151–F123": 1.69, "Si151–C164": 3.65, "F123–Li52": 2.59}, "stiff_vibrations_per_cm": [1430, 1450, 2860, 2903, 2982], "bonded_neighbours_Å": {"Li52": "F122 1.88, F129 2.12, F124 2.12, C164 2.09", "F123": "Si151 1.69, Li56 2.15, Li62 2.33, Li53 2.33", "Si151": "F123 1.69, C156 1.84, C160 1.85, C152 1.86", "C164": "H167 1.10, H165 1.11, H166 1.11, Li52 2.09"}, "bader_charges_e": {"Li52": 0.9, "F123": -0.92, "Si151": 3.02, "C164": -0.51}, "gap_eV": {"r²SCAN+rVV10": 2.53, "HSE06-D3(BJ)": 3.0}, "dipole_e_Å": -0.37, "other_bonds_since_the_reactants": "Li52–F110 and Li54–F123 parted"}, {"state": "the surface after the step", "is": "a minimum", "lengths_Å": {"C164–Li52": 2.35}, "stiff_vibrations_per_cm": [1446, 1522, 2914, 2955, 2967], "bonded_neighbours_Å": {"Li52": "F122 1.95, F110 1.98, F124 2.01, F129 2.01, C164 2.35", "C164": "H167 1.10, H165 1.11, H166 1.11, Li56 2.30, Li53 2.32, Li62 2.33, Li52 2.35"}, "bader_charges_e": {"Li52": 0.91, "C164": -0.63}, "gap_eV": {"r²SCAN+rVV10": 4.61, "HSE06-D3(BJ)": 5.09}, "band_edges_from_the_vacuum_eV": {"r²SCAN+rVV10": {"highest_filled": -5.27, "lowest_empty": -0.66}, "HSE06-D3(BJ)": {"highest_filled": -5.86, "lowest_empty": -0.77}}, "dipole_e_Å": -0.18, "other_bonds_since_the_reactants": "Li53–C164, Li53–H165, Li56–C164, Li56–H167, Li62–C164 and Li62–H166 formed"}, {"state": "the leaving gas", "is": "a molecule of SiC₃H₉F", "lengths_Å": {"Si151–F123": 1.61}, "bonded_neighbours_Å": {"F123": "Si151 1.61", "Si151": "F123 1.61, C160 1.86, C156 1.86, C152 1.86"}, "bader_charges_e": {"F123": -0.88, "Si151": 3.06}, "homo_lumo_gap_eV": {"r²SCAN+rVV10": 7.31, "HSE06-D3(BJ)": 7.63}}]}, "structures": {"about": "Positions in Å of the reacting groups and the atoms that hold them, with the vacuum along +z. The minima and saddles are r²SCAN+rVV10's. The slab is periodic in its plane, so two bonded atoms may be printed a cell apart.", "the path's start": "Li52 5.79 5.79 13.95; Li53 6.47 3.06 13.91; Li54 4.77 4.09 11.99; Li56 3.75 2.38 13.95; Li62 3.07 5.11 13.91; F110 5.79 5.79 11.98; F122 6.81 7.50 13.99; F123 4.77 4.09 13.97; F124 7.50 4.76 13.99; F129 4.08 6.82 13.99; Si151 4.82 4.17 17.95; C152 4.02 2.82 16.92; H153 3.56 2.06 17.56; H154 3.23 3.23 16.28; H155 4.75 2.32 16.28; C156 6.14 3.39 19.04; H157 5.71 2.64 19.70; H158 6.91 2.91 18.44; H159 6.63 4.14 19.66; C160 3.52 4.99 19.01; H161 2.74 5.45 18.40; H162 3.03 4.27 19.68; H163 3.95 5.78 19.64; C164 5.62 5.46 16.86; H165 6.41 5.02 16.23; H166 4.88 5.93 16.20; H167 6.08 6.25 17.46", "the saddle": "Li52 5.95 6.05 14.57; Li53 6.62 3.01 13.96; Li54 4.79 4.12 11.83; Li56 3.66 2.25 13.96; Li62 2.95 5.22 13.96; F110 5.77 5.75 11.93; F122 6.85 7.56 13.87; F123 4.70 3.98 14.79; F124 7.48 4.73 13.99; F129 4.06 6.78 13.99; Si151 4.60 3.80 16.48; C152 3.64 2.21 16.69; H153 3.53 2.03 17.76; H154 2.62 2.26 16.28; H155 4.14 1.33 16.28; C156 6.32 3.43 17.07; H157 6.58 2.39 16.85; H158 7.04 4.12 16.64; H159 6.37 3.56 18.16; C160 3.49 5.15 17.09; H161 3.76 6.11 16.64; H162 2.45 4.90 16.89; H163 3.61 5.26 18.17; C164 6.27 6.55 16.56; H165 7.38 6.68 16.53; H166 5.89 7.59 16.55; H167 6.08 6.22 17.60", "the path's end": "Li52 5.98 6.12 14.66; Li53 6.62 3.01 13.97; Li54 4.79 4.13 11.82; Li56 3.66 2.24 13.94; Li62 2.95 5.21 13.96; F110 5.77 5.76 11.92; F122 6.86 7.57 13.84; F123 4.66 3.91 14.85; F124 7.46 4.74 14.01; F129 4.07 6.77 14.00; Si151 4.50 3.71 16.53; C152 3.55 2.12 16.74; H153 3.43 1.95 17.82; H154 2.54 2.16 16.32; H155 4.07 1.25 16.34; C156 6.22 3.51 17.14; H157 6.67 2.59 16.73; H158 6.82 4.38 16.86; H159 6.24 3.42 18.23; C160 3.48 5.15 17.06; H161 3.98 6.08 16.79; H162 2.48 5.11 16.61; H163 3.34 5.14 18.15; C164 6.37 6.83 16.58; H165 7.47 6.97 16.59; H166 5.99 7.87 16.56; H167 6.14 6.49 17.60"}, "notes_on_the_results": {"doubts": ["What leaves is still bonded at the path's end (Li53–F123), yet its leaving costs little or nothing. The surface's rearrangement afterwards probably hides that cost, so the desorption energy and the largest rise may be far too low.", "The highest saddle lies 1.0 eV above the top of the potential's best path. Either the potential is that far off here, or DFT has lost a lower route."]}, "run_times": ["search for a molecule's low forms with the learned potential OrbMol-v2, 2 runs (14 to 17 atoms): 22 to 34 s each on 8 vCPUs (AMD EPYC).", "search for the step's paths with the learned potential PET-MAD and D3(BJ) (167 atoms): 7,495 s on 16 vCPUs (AMD EPYC).", "r²SCAN+rVV10 relaxation, with the learned potential PET-MAD choosing the steps, 6 runs (150 to 167 atoms): 31 to 568 s each on 16 vCPUs (AMD EPYC, Intel Xeon).", "r²SCAN+rVV10 single point, with a search for lower electronic states, 9 runs (150 to 167 atoms): 37 to 157 s each on 16 vCPUs (AMD EPYC, AMD EPYC 9755, Intel Xeon).", "r²SCAN+rVV10 relaxation of a molecule in the DFT code, with the learned potential PET-MAD choosing the steps, 3 runs (14 to 17 atoms): 24 to 46 s each on 8 vCPUs (AMD EPYC, Intel Xeon).", "r²SCAN+rVV10 single point of a molecule in the DFT code, with a search for lower electronic states, 5 runs (14 to 17 atoms): 28 to 65 s each on 8 vCPUs (AMD EPYC, AMD EPYC 9755).", "r²SCAN+rVV10 search for saddles and their ends in the DFT code, with the learned potential PET-MAD choosing the steps (167 atoms): 3,064 s on 16 vCPUs (Intel Xeon).", "rev-vdW-DF2 single point of a molecule in the DFT code, with a search for lower electronic states, 4 runs (14 to 17 atoms): 20 to 41 s each on 8 vCPUs (AMD EPYC).", "RPBE single point of a molecule in the DFT code, with a search for lower electronic states, 4 runs (14 to 17 atoms): 11 to 24 s each on 8 vCPUs (AMD EPYC).", "HSE06-D3(BJ) single point of a molecule in the DFT code, with a search for lower electronic states, 3 runs (14 to 17 atoms): 30 to 51 s each on 8 vCPUs (AMD EPYC, AMD EPYC 9755).", "ωB97M-V single point of a molecule in the DFT code, with a search for lower electronic states, 2 runs (14 to 17 atoms): 81 s each on 8 vCPUs (AMD EPYC).", "rev-vdW-DF2 single point, with a search for lower electronic states, 2 runs (150 to 153 atoms): 28 to 44 s each on 16 vCPUs (AMD EPYC).", "RPBE single point, with a search for lower electronic states, 2 runs (150 to 153 atoms): 17 to 47 s each on 16 vCPUs (AMD EPYC, Intel Xeon 6975P-C).", "HSE06-D3(BJ) single point, with a search for lower electronic states (150 atoms): 21 s on one H200.", "ωB97M-V single point, with a search for lower electronic states (150 atoms): 25 s on one H200.", "rev-vdW-DF2 single points on 4 structures in the DFT code, with a search for lower electronic states (167 atoms): 184 s on 16 vCPUs (AMD EPYC).", "RPBE single points on 4 structures in the DFT code, with a search for lower electronic states (167 atoms): 222 s on 16 vCPUs (AMD EPYC 9755).", "HSE06-D3(BJ) single points on 4 structures in the DFT code, with a search for lower electronic states (167 atoms): 52 s on one H100.", "ωB97M-V single points on 4 structures in the DFT code, with a search for lower electronic states (167 atoms): 97 s on one H100.", "r²SCAN+rVV10 force constants by finite differences in the DFT code, 5 runs (150 to 167 atoms): 1,331 to 2,143 s each on 16 vCPUs (AMD EPYC, Intel Xeon, Intel Xeon 6975P-C).", "r²SCAN+rVV10 force constants by finite differences in the DFT code, 2 runs (14 to 17 atoms): 130 to 207 s each on 8 vCPUs (AMD EPYC).", "search for bound states with the learned potential PET-MAD and D3(BJ) (167 atoms): 380 s on 16 vCPUs (AMD EPYC).", "search for low forms with the learned potential PET-MAD and D3(BJ) (153 atoms): 1,147 s on 16 vCPUs (Intel Xeon).", "HSE06-D3(BJ) single point, with a search for lower electronic states (153 atoms): 600 s on 16 vCPUs (Intel Xeon).", "ωB97M-V single point, with a search for lower electronic states (153 atoms): 448 s on 16 vCPUs (AMD EPYC).", "r²SCAN+rVV10 relaxation of a molecule in the DFT code, with the learned potential OrbMol-v2 choosing the steps, 2 runs (14 to 17 atoms): 19 to 21 s each on 16 vCPUs (AMD EPYC).", "HSE06-D3(BJ) single point of a molecule in the DFT code, with a search for lower electronic states (17 atoms): 10 s on one H200.", "ωB97M-V single point of a molecule in the DFT code, with a search for lower electronic states, 2 runs (14 to 17 atoms): 18 s each on one H200.", "a run of the DFT code that needed more memory (14 atoms): 55 s on 8 vCPUs (AMD EPYC)."]}